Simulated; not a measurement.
{"formula": "Sr6Ag3Au", "space_group": "P2_1/m", "property": "Bader charges", "method": {"name": "r²SCAN, with Bader's analysis of the density", "program": "our DFT code", "known_error": "In our tests on over 100 crystals, our DFT code's and VASP's mean charges of an element differed by 0.01 e in the median, and by about 0.3 e at most, in perchlorates, where our DFT code's match a calculation with all the electrons."}, "notes": ["Sites are numbered by element in the order of the structure's list, and are given only where an element's atoms differ by 0.05 e or more.", "A Bader charge is not an oxidation state: in a salt it's usually smaller, and in an alloy it also counts how the atoms share the space.", "Our own script averages the atoms' charges, and gives any maximum of the density on a bond between two like atoms of a non-metal or metalloid to those atoms.", "Electrons between the atoms, as in an electride, count as an atom's unless the density has a maximum there.", "The values leave out spin–orbit coupling."], "values": {"mean_charges_e": {"Sr": 1.16, "Ag": -1.69, "Au": -1.87}, "charges_of_unlike_sites_e": {"Sr1": 1.05, "Sr2": 1.09, "Sr3": 1.19, "Sr4": 1.29, "Sr5": 1.16, "Sr6": 1.15, "Ag1": -1.78, "Ag2": -1.34, "Ag3": -1.93}, "mean_basin_volumes_Å3": {"Sr": 28.0, "Ag": 50.6, "Au": 47.1}}, "structure": {"cell": {"a": 12.029, "b": 4.447, "c": 14.727, "beta": 111.31}, "sites": [["Sr", "2e", 0.0144, 0.25, 0.3845], ["Sr", "2e", 0.0668, 0.25, 0.9035], ["Sr", "2e", 0.3982, 0.25, 0.5853], ["Sr", "2e", 0.6548, 0.25, 0.8981], ["Sr", "2e", 0.6595, 0.25, 0.2005], ["Sr", "2e", 0.739, 0.25, 0.6746], ["Ag", "2e", 0.1568, 0.25, 0.1529], ["Ag", "2e", 0.422, 0.25, 0.9728], ["Ag", "2e", 0.8082, 0.25, 0.473], ["Au", "2e", 0.425, 0.25, 0.2729]], "relaxed_in": "r²SCAN", "starting_structure": "a calculated one from the Alexandria database"}, "ground_state": {"method": "r²SCAN", "program": "our DFT code", "energy_above_hull_meV_per_atom": 58, "magnetic_order": "none"}, "run_times": {"this_property": ["Our DFT code, r²SCAN single point with Bader charges (20 atoms, 140 k-points): 57 s on 16 vCPUs (Intel Xeon)."]}}